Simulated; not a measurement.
{"material": "Ir(001) on Ti-ended Ti₂SnC(0001) (211 MAX structure)", "family": "metal films on ceramics with which they would react", "design": {"metal": "Ir(001)", "substrate": "Ti2SnC(0001):Ti"}, "interface": "Ir(001) on Ti-ended Ti₂SnC(0001) (211 MAX structure)", "metal_structure": "fcc", "model": "A clean film on a clean face, at 0 K. It is strained to a common cell with at least six of its atoms to a layer, and never to a smaller one or a multiple of that, even where the two lattices match, so it usually meets the face at many different sites. The work of adhesion is the work to part them, or twice the metal's surface energy if that is less. The contact angle follows from it by the Young–Dupré equation.", "method": "r²SCAN+rVV10 with PAW at 450 eV, in the DFT code. The learned potential PET-MAD searched for the face's reconstruction and the film's placing, and DFT relaxed the lowest that it found, with the ceramic's lower half held and the film's outer layers rigid. There is no dipole correction. Each material's crystal and surface energy, and an insulator's band edges, were calculated once beforehand, and aren't among this design's timed runs.", "check_against_measurements": {"summary": "This method failed its check. On 45 pairs that would react, changes in the work of adhesion were 1.3 J/m² from those of liquid drops, mostly read at second hand, where 0.45 was allowed and predicting none gives 0.94. Under half of the large changes had the right sign. The drops' works were divided by 0.78, for temperature. A real drop lies on the products of its reaction, while this film lies on the unreacted crystal. The angle was not scored, and the height and any barrier are unchecked.", "properties": {}}, "warnings": ["This face's ending names its highest atoms, or an ionic crystal's highest cation, which needn't make up its whole outer plane."], "work_of_adhesion_J_per_m2": 6.95, "work_to_part_J_per_m2": 6.95, "work_to_part_before_sides_relax_J_per_m2": 7.21, "work_to_part_by_PET_MAD_J_per_m2": 6.14, "given_back_as_sides_relax_J_per_m2": {"film": 0.09, "ceramic": 0.17}, "contact_angle_degrees": 17, "metal_surface_energy_J_per_m2": 3.55, "ceramic_surface_energy_mean_of_both_faces_J_per_m2": 2.21, "first_layer_above_highest_ceramic_atom_angstrom": 2.04, "first_layer_to_nearest_ceramic_atom": {"Ir–Ti": {"least_angstrom": 2.54, "mean_angstrom": 2.57, "film_atoms": 8, "film_atoms_near_the_least": 8, "near_means_within_angstrom": 0.35}, "Ir–C": {"least_angstrom": 3.34, "mean_angstrom": 3.45, "film_atoms": 8, "film_atoms_near_the_least": 8, "near_means_within_angstrom": 0.35}, "Ir–Sn": {"least_angstrom": 6.83, "mean_angstrom": 6.85, "film_atoms": 8, "film_atoms_near_the_least": 8, "near_means_within_angstrom": 0.35}}, "in_the_top_angstrom_of_a_cell_of_the_bare_face": "1 Ti", "area_angstrom2": 60.4, "film_principal_strains": [0.0186, 0.0081], "angle_as_laid_between_film_shortest_in_plane_bond_and_face_shortest_repeat_degrees": 0.0, "k_mesh": [5, 3, 1], "crystals": ["Ti₂SnC is indexed in P63/mmc, with a = 3.156 Å, c = 13.692 Å, as DFT relaxed it. It started from the Materials Project's entry mp-3871, which PET-MAD relaxed first."], "structure_relaxed_by_PET_MAD": {"cell_angstrom": [[4.734, 2.733, 0.0], [-3.156, 10.933, 0.0], [0.0, 0.0, 30.484]], "elements": ["Ti", "Ti", "Ti", "Ti", "Ti", "Ti", "Ti", "C", "C", "C", "C", "C", "C", "C", "Ti", "Ti", "Ti", "Ti", "Ti", "Ti", "Ti", "Sn", "Sn", "Sn", "Sn", "Sn", "Sn", "Sn", "Ti", "Ti", "Ti", "Ti", "Ti", "Ti", "Ti", "C", "C", "C", "C", "C", "C", "C", "Ti", "Ti", "Ti", "Ti", "Ti", "Ti", "Ti", "Sn", "Sn", "Sn", "Sn", "Sn", "Sn", "Sn", "Ir", "Ir", "Ir", "Ir", "Ir", "Ir", "Ir", "Ir", "Ir", "Ir", "Ir", "Ir", "Ir", "Ir", "Ir", "Ir", "Ir", "Ir", "Ir", "Ir", "Ir", "Ir", "Ir", "Ir", "Ir", "Ir", "Ir", "Ir", "Ir", "Ir", "Ir", "Ir"], "positions_angstrom": [[-1.587, 6.433, 17.212], [0.048, 9.09, 17.162], [0.002, 3.701, 17.166], [1.622, 6.344, 17.208], [1.58, 11.868, 17.242], [-1.547, 11.866, 17.144], [3.179, 3.634, 17.24], [-1.581, 8.208, 15.966], [-0.001, 10.921, 15.988], [-0.007, 5.484, 15.976], [1.59, 8.185, 15.977], [-3.156, 10.932, 15.964], [1.567, 2.739, 15.988], [3.164, 5.459, 15.967], [0.006, 7.285, 14.902], [1.582, 10.029, 14.905], [1.585, 4.556, 14.905], [3.156, 7.297, 14.902], [-1.58, 10.018, 14.901], [0.005, 12.758, 14.907], [-0.005, 1.824, 14.901], [-1.576, 6.373, 12.555], [0.003, 9.106, 12.555], [0.003, 3.64, 12.555], [1.581, 6.373, 12.555], [1.579, 11.838, 12.557], [1.581, 0.906, 12.555], [3.157, 3.638, 12.557], [0.0, 7.289, 10.214], [1.578, 10.022, 10.214], [1.578, 4.556, 10.214], [3.156, 7.289, 10.214], [-1.578, 10.022, 10.214], [3.156, 1.822, 10.214], [0.0, 1.822, 10.214], [-1.578, 8.2, 9.098], [-0.0, 10.933, 9.098], [-0.0, 5.467, 9.098], [1.578, 8.2, 9.098], [4.734, 2.733, 9.098], [1.578, 2.733, 9.098], [3.156, 5.467, 9.098], [-1.578, 6.378, 7.999], [0.0, 9.111, 7.999], [0.0, 3.644, 7.999], [1.578, 6.378, 7.999], [1.578, 11.844, 7.999], [1.578, 0.911, 7.999], [3.156, 3.644, 7.999], [0.005, 7.286, 5.5], [1.583, 10.019, 5.5], [1.583, 4.552, 5.5], [3.161, 7.286, 5.5], [-1.573, 10.019, 5.5], [0.005, 12.752, 5.5], [0.005, 1.819, 5.5], [-0.953, 2.61, 19.287], [1.447, 4.019, 19.268], [0.043, 6.402, 19.286], [-1.359, 8.779, 19.287], [-2.741, 11.155, 19.288], [-2.308, 5.015, 19.285], [1.062, 10.156, 19.267], [-0.316, 12.559, 19.26], [-1.433, 0.738, 21.196], [0.928, 2.13, 21.136], [-0.462, 4.537, 21.154], [-1.846, 6.927, 21.179], [-3.22, 9.3, 21.197], [1.933, 5.848, 21.177], [0.555, 8.242, 21.152], [-0.834, 10.65, 21.135], [-0.941, 2.63, 23.066], [1.426, 3.997, 23.066], [0.045, 6.389, 23.066], [-1.336, 8.78, 23.066], [-2.717, 11.172, 23.066], [-2.322, 5.022, 23.066], [1.031, 10.147, 23.066], [-0.35, 12.539, 23.066], [-1.434, 0.751, 24.984], [0.933, 2.118, 24.984], [-0.448, 4.51, 24.984], [-1.829, 6.901, 24.984], [-3.21, 9.293, 24.984], [1.919, 5.876, 24.984], [0.538, 8.268, 24.984], [-0.843, 10.66, 24.984]]}, "structure_relaxed_by_DFT": {"cell_angstrom": [[4.734, 2.733, 0.0], [-3.156, 10.933, 0.0], [0.0, 0.0, 30.484]], "elements": ["Ti", "Ti", "Ti", "Ti", "Ti", "Ti", "Ti", "C", "C", "C", "C", "C", "C", "C", "Ti", "Ti", "Ti", "Ti", "Ti", "Ti", "Ti", "Sn", "Sn", "Sn", "Sn", "Sn", "Sn", "Sn", "Ti", "Ti", "Ti", "Ti", "Ti", "Ti", "Ti", "C", "C", "C", "C", "C", "C", "C", "Ti", "Ti", "Ti", "Ti", "Ti", "Ti", "Ti", "Sn", "Sn", "Sn", "Sn", "Sn", "Sn", "Sn", "Ir", "Ir", "Ir", "Ir", "Ir", "Ir", "Ir", "Ir", "Ir", "Ir", "Ir", "Ir", "Ir", "Ir", "Ir", "Ir", "Ir", "Ir", "Ir", "Ir", "Ir", "Ir", "Ir", "Ir", "Ir", "Ir", "Ir", "Ir", "Ir", "Ir", "Ir", "Ir"], "positions_angstrom": [[-1.584, 6.439, 17.151], [0.059, 9.08, 17.11], [0.001, 3.713, 17.113], [1.63, 6.341, 17.149], [1.574, 11.865, 17.182], [-1.546, 11.866, 17.091], [3.175, 3.628, 17.181], [-1.584, 8.214, 15.926], [0.007, 10.921, 15.951], [-0.007, 5.493, 15.932], [1.597, 8.181, 15.932], [-3.16, 10.931, 15.927], [1.57, 2.748, 15.95], [3.166, 5.454, 15.926], [0.007, 7.285, 14.848], [1.581, 10.03, 14.851], [1.586, 4.555, 14.851], [3.156, 7.298, 14.848], [-1.575, 10.02, 14.856], [0.005, 12.759, 14.855], [-0.001, 1.828, 14.856], [-1.577, 6.383, 12.532], [0.002, 9.114, 12.532], [0.003, 3.647, 12.532], [1.582, 6.378, 12.532], [1.578, 11.848, 12.535], [1.58, 0.913, 12.534], [3.158, 3.644, 12.535], [0.0, 7.289, 10.214], [1.578, 10.022, 10.214], [1.578, 4.556, 10.214], [3.156, 7.289, 10.214], [-1.578, 10.022, 10.214], [3.156, 1.822, 10.214], [0.0, 1.822, 10.214], [-1.578, 8.2, 9.098], [-0.0, 10.933, 9.098], [-0.0, 5.467, 9.098], [1.578, 8.2, 9.098], [4.734, 2.733, 9.098], [1.578, 2.733, 9.098], [3.156, 5.467, 9.098], [-1.578, 6.378, 7.999], [0.0, 9.111, 7.999], [0.0, 3.644, 7.999], [1.578, 6.378, 7.999], [1.578, 11.844, 7.999], [1.578, 0.911, 7.999], [3.156, 3.644, 7.999], [0.005, 7.286, 5.5], [1.583, 10.019, 5.5], [1.583, 4.552, 5.5], [3.161, 7.286, 5.5], [-1.573, 10.019, 5.5], [0.005, 12.752, 5.5], [0.005, 1.819, 5.5], [-0.941, 2.61, 19.229], [1.436, 4.006, 19.223], [0.039, 6.4, 19.227], [-1.354, 8.79, 19.23], [-2.734, 11.161, 19.232], [-2.315, 5.012, 19.226], [1.045, 10.152, 19.221], [-0.332, 12.548, 19.211], [-1.433, 0.738, 21.122], [0.924, 2.124, 21.087], [-0.464, 4.529, 21.092], [-1.846, 6.922, 21.108], [-3.22, 9.299, 21.123], [1.929, 5.851, 21.106], [0.546, 8.244, 21.092], [-0.843, 10.649, 21.087], [-0.945, 2.628, 22.995], [1.422, 3.994, 22.995], [0.041, 6.386, 22.995], [-1.34, 8.778, 22.995], [-2.72, 11.169, 22.995], [-2.326, 5.019, 22.995], [1.027, 10.144, 22.995], [-0.353, 12.536, 22.995], [-1.438, 0.749, 24.912], [0.929, 2.115, 24.912], [-0.452, 4.507, 24.912], [-1.833, 6.899, 24.912], [-3.214, 9.29, 24.912], [1.915, 5.874, 24.912], [0.534, 8.265, 24.912], [-0.847, 10.657, 24.912]]}, "notes_on_the_results": {"warnings": ["The ceramic itself would cleave for less than the work of adhesion, at 4.43 J/m².", "By PET-MAD's energies of known phases, these two would react, by 0.33 eV an atom. This is their contact before any new phase has grown."]}, "run_times": ["search of a film's placings with PET-MAD (88 atoms): 58 s on 16 vCPUs (AMD EPYC).", "r²SCAN+rVV10 relaxation of a slab, 5 runs (32 to 88 atoms): 56 to 183 s each on 16 vCPUs (AMD EPYC, Intel Xeon)."]}